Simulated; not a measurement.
{"series": "Loss of F from SiF2Z2 as a radical, in the gas", "what_changes": "the ligand Z, which stays", "about": "These values are gathered from the members' own records, and the series may have further members that aren't given here. A pair of members is compared in the methods that have both. The methods disagree on it if two put it in opposite orders, each by more than any stated margin, and it's otherwise too close to tell if one is within that margin. Signs are counted likewise. A percentage is null where the mean size is within the margin. Agreement between methods doesn't show that they're right.", "quantities": [{"quantity": "the reaction's enthalpy at 298 K, in kJ/mol", "methods_and_checks": ["Single points, in Gaussian bases, on PBE0-D3(BJ) structures, with shared vibrational and spin–orbit terms. CCSD(T) is in a triple-zeta basis, with MP2's correction to quadruple zeta. A member may never have been made. The check that follows covers only the members that are marked as within it. On 36 measured main-group bond enthalpies (nearly all to H, halogens or alkyls, and none of them to Ga or In), ωB97M-V is off by a mean of 10 kJ/mol (3.1%), and passes the marks that were set beforehand."], "members": [{"member": "SiH2F2 (Z = H)", "note": "It's within the check.", "ωB97M-V": 663.0, "PBE0-D3(BJ)": 636.0, "r²SCAN-D4": 645.6, "ωB97M(2)": 660.8, "CCSD(T)": 665.2}, {"member": "SiMe2F2 (Z = Me)", "note": "It's within the check.", "ωB97M-V": 684.3, "PBE0-D3(BJ)": 654.3, "r²SCAN-D4": 665.3, "ωB97M(2)": 679.4, "CCSD(T)": 683.0}, {"member": "SiF2Cl2 (Z = Cl)", "note": "It's within the check.", "ωB97M-V": 658.1, "PBE0-D3(BJ)": 629.2, "r²SCAN-D4": 639.2, "ωB97M(2)": 655.3, "CCSD(T)": 661.2}, {"member": "SiF2(OH)2 (Z = OH, hydroxo)", "note": "It's within the check.", "ωB97M-V": 685.1, "PBE0-D3(BJ)": 656.8, "r²SCAN-D4": 665.2, "ωB97M(2)": 679.6, "CCSD(T)": 688.3}], "agreement": {"margin": 4.0, "all methods": {"on_each_member's_sign": {"agree": 4, "disagree": 0}, "on_each_pair's_order": {"agree": 4, "disagree": 0, "too_close_to_tell": 2}}, "PBE0-D3(BJ) against ωB97M-V": {"on_each_member's_sign": {"agree": 4, "disagree": 0}, "on_each_pair's_order": {"agree": 5, "disagree": 0, "too_close_to_tell": 1}, "mean_difference": -28.6, "mean_absolute_difference_as_percent_of_the_mean_size": 4.2, "mean_absolute_difference_in_changes_between_members_as_percent_of_their_mean_size": 9.4}, "r²SCAN-D4 against ωB97M-V": {"on_each_member's_sign": {"agree": 4, "disagree": 0}, "on_each_pair's_order": {"agree": 5, "disagree": 0, "too_close_to_tell": 1}, "mean_difference": -18.8, "mean_absolute_difference_as_percent_of_the_mean_size": 2.8, "mean_absolute_difference_in_changes_between_members_as_percent_of_their_mean_size": 7.4}, "ωB97M(2) against ωB97M-V": {"on_each_member's_sign": {"agree": 4, "disagree": 0}, "on_each_pair's_order": {"agree": 5, "disagree": 0, "too_close_to_tell": 1}, "mean_difference": -3.85, "mean_absolute_difference_as_percent_of_the_mean_size": 0.6, "mean_absolute_difference_in_changes_between_members_as_percent_of_their_mean_size": 11.7}, "CCSD(T) against ωB97M-V": {"on_each_member's_sign": {"agree": 4, "disagree": 0}, "on_each_pair's_order": {"agree": 4, "disagree": 0, "too_close_to_tell": 2}, "mean_difference": 1.8, "mean_absolute_difference_as_percent_of_the_mean_size": 0.4, "mean_absolute_difference_in_changes_between_members_as_percent_of_their_mean_size": 14.1}}}, {"quantity": "the length of the bond that breaks, in Å", "methods_and_checks": ["Relaxed in PBE0-D3(BJ), in the DFT code. On 33 measured gas-phase bond lengths, PBE0-D3(BJ) is off by a mean of 0.009 Å (0.5%), and passes the marks that were set beforehand."], "members": [{"member": "SiH2F2 (Z = H)", "PBE0-D3(BJ)": 1.586}, {"member": "SiMe2F2 (Z = Me)", "PBE0-D3(BJ)": 1.597}, {"member": "SiF2Cl2 (Z = Cl)", "PBE0-D3(BJ)": 1.57}, {"member": "SiF2(OH)2 (Z = OH, hydroxo)", "PBE0-D3(BJ)": 1.582}]}]}